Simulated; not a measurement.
{"material": "Al₀.₂₅Ga₀.₇₅N/In₀.₁₈₇₅Al₀.₈₁₂₅N on ZnO(0001)", "family": "junctions of wurtzite nitrides and oxides", "design": {"substrate": "ZnO", "face": "0001", "first": "Al0.25Ga0.75N", "second": "In0.1875Al0.8125N"}, "junction": "Al₀.₂₅Ga₀.₇₅N/In₀.₁₈₇₅Al₀.₈₁₂₅N on ZnO(0001)", "substrate": "ZnO", "face": "0001", "method": "VASP 6.6.1, with our DFT code for larger cells. Each layer is strained to the substrate's lattice and relaxed in r²SCAN+rVV10. Its band edges are HSE06's, plus the shift that spin–orbit coupling gives the valence edge in r²SCAN. A superlattice of the two, relaxed in r²SCAN, lines them up. An alloy's conduction edge is the centre of its lowest unfolded valley. For the second layer, our DFT code then relaxed the small cell and several random ones of 256 atoms in r²SCAN+rVV10, under the same strain, and calculated their levels in HSE06. The random cells' mean edges take the place of the small cell's. They are lined up with that cell by the mean potential at their atoms. The two programs' energies are matched at the small cell's highest filled and lowest empty levels, and our DFT code's unfolded weights are scaled to match VASP's in the small cell. The superlattice, the spin–orbit shift and the structures that are shown are the small cell's.", "check_against_measurements": {"summary": "Against ten measured wurtzite junctions, all with GaN or ZnO as one side, changes in the barrier for holes were worse than predicting none. That comes from ScAlN on GaN, which missed a second-hand value (Jin et al., 2020, as quoted by Lonergan et al., 2026) by 0.79 eV. Our DFT code gives the same barrier within 0.01, and the cause is unchecked. Scandium was left out of these rules after that was seen. The other nine missed by 0.07 on average, where their measured barriers average only 0.11 and none is over 0.25, so they miss the bar too. Of four barriers for electrons, two came out at about half the measured value, and one at over twice it. Larger barriers are unchecked, and the gaps weren't scored.", "properties": {"barrier for electrons": {"bar": "missed, with only four measured junctions against the six needed, which were 0.18 eV off on barriers that average 0.33", "least_change_taken_as_resolved": "0.35 eV"}, "barrier for holes": {"bar": "missed, with an error in a change of 0.25 eV, or 0.09 without one junction with scandium, where predicting no change has 0.17 and the bar is half of that", "least_change_taken_as_resolved": "0.35 eV"}}, "failed": {"barrier for holes, counting one junction with scandium, which was then left out of the family": "an error in a change of 0.25 eV, against a bar of 0.09 and 0.17 for predicting no change"}}, "limits": "The atoms are at rest and the interfaces abrupt. Each layer is taken as coherent and uniform, whether or not it could be grown so. This method's gaps are mostly too small, by up to about 0.3 eV in cubic III–V compounds, 0.5 in cubic II–VI ones and 0.9 in ZnO, so it can close a narrow gap that is really open. On this polar face the layers' polarisation gives them fields. The barriers are the steps at the interfaces, without those. In the second layer, the small cell lines indium up in a chain, which tends to lift and split its top valence levels. That is why the edges are from larger cells. The splitting and the structures that are shown, the superlattice's too, have the chain, and aren't the random alloy's. The random cells' standard errors are only from the scatter between them, and their edges aren't known to have converged with their size. In the second layer, the highest level of some random cells is a tail state with little of Γ's weight, and their band itself lies lower. The alloy of the first layer has only its small cell. An alloy's small cell can split its top valence bands without any strain, which lifts its valence edge. The small cell also mixes the valleys, so the conduction edge can lie 0.3 eV or more above the cell's lowest level, and is then uncertain by about 0.1. The line-up is the mean over two cuts of the alloy's cell, of which the first is shown. The check against measurements was made without the larger cells, so it doesn't test that step.", "definition": "A barrier is the step in energy that a carrier meets in passing from the first layer into the second, as the mean of the superlattice's two interfaces. For electrons it is the second layer's conduction edge less the first's, and for holes the first layer's valence edge less the second's.", "barriers_eV": {"HSE06": {"electrons": 0.08, "holes": 0.237}, "HSE06 with spin–orbit coupling": {"electrons": 0.08, "holes": 0.24}}, "alignment_as_calculated": "of type I, with both carriers in the first layer, though its smaller barrier is near enough to zero for the method's error to change the type", "fields_along_0001_in_the_superlattices_layers_MV_per_cm": [-1.2, 1.7], "first_layer": {"material": "Al0.25Ga0.75N", "cell": "one special quasirandom structure of 32 atoms", "unstrained_a_by_Vegards_law_A": 3.162, "mean_strain_in_plane_percent": 2.09, "strain_along_growth_axis_percent": -0.91, "mean_tensile_stress_in_plane_GPa": 9.1, "mean_bond_lengths_A": {"Al–N": 1.916, "Ga–N": 1.967}, "band_gap_eV": {"HSE06": 3.445, "HSE06 with spin–orbit coupling": 3.445}, "HSE06_valleys_above_conduction_edge_eV": {"Γ": [0.0], "U": [2.03, 2.02, 2.02], "M": [2.61, 2.59, 2.59], "K": [2.95]}, "r2SCAN_splitting_of_top_two_valence_bands_by_strain_and_the_cells_low_symmetry_eV": 0.164, "structure_before_relaxing": {"cell_A": [[6.456, 0.0, 0.0], [-3.228, 5.591, 0.0], [0.0, 0.0, 10.13]], "symbols": ["Al", "N", "Ga", "N", "Ga", "N", "Ga", "N", "Ga", "N", "Al", "N", "Ga", "N", "Ga", "N", "Ga", "N", "Ga", "N", "Al", "N", "Ga", "N", "Ga", "N", "Ga", "N", "Al", "N", "Ga", "N"], "positions_A": [[0.0, 1.864, 1.266], [0.0, 1.864, 3.166], [1.614, 0.932, 3.799], [1.614, 0.932, 0.633], [0.0, 1.864, 6.331], [0.0, 1.864, 8.23], [1.614, 0.932, 8.863], [1.614, 0.932, 5.698], [-1.614, 4.659, 1.266], [-1.614, 4.659, 3.166], [0.0, 3.727, 3.799], [0.0, 3.727, 0.633], [-1.614, 4.659, 6.331], [-1.614, 4.659, 8.23], [0.0, 3.727, 8.863], [0.0, 3.727, 5.698], [3.228, 1.864, 1.266], [3.228, 1.864, 3.166], [4.842, 0.932, 3.799], [4.842, 0.932, 0.633], [3.228, 1.864, 6.331], [3.228, 1.864, 8.23], [4.842, 0.932, 8.863], [4.842, 0.932, 5.698], [1.614, 4.659, 1.266], [1.614, 4.659, 3.166], [3.228, 3.727, 3.799], [3.228, 3.727, 0.633], [1.614, 4.659, 6.331], [1.614, 4.659, 8.23], [3.228, 3.727, 8.863], [3.228, 3.727, 5.698]]}, "structure_after_relaxing": {"cell_A": [[6.456, 0.0, 0.0], [-3.228, 5.591, 0.0], [0.0, 0.0, 10.162]], "symbols": ["Al", "N", "Ga", "N", "Ga", "N", "Ga", "N", "Ga", "N", "Al", "N", "Ga", "N", "Ga", "N", "Ga", "N", "Ga", "N", "Al", "N", "Ga", "N", "Ga", "N", "Ga", "N", "Al", "N", "Ga", "N"], "positions_A": [[-0.002, 1.865, 1.261], [-0.004, 1.905, 3.17], [1.61, 0.936, 3.792], [1.577, 0.952, 0.677], [0.0, 1.87, 6.322], [-0.0, 1.866, 8.27], [1.616, 0.936, 8.874], [1.649, 0.954, 5.747], [-1.613, 4.657, 1.259], [-1.582, 4.637, 3.223], [0.002, 3.723, 3.793], [0.002, 3.686, 0.672], [-1.606, 4.658, 6.321], [-1.609, 4.66, 8.276], [0.006, 3.727, 8.876], [0.037, 3.746, 5.693], [3.23, 1.864, 1.25], [3.23, 1.866, 3.198], [4.845, 0.933, 3.802], [4.879, 0.949, 0.668], [3.23, 1.863, 6.33], [3.228, 1.86, 8.23], [4.84, 0.928, 8.864], [4.808, 0.913, 5.766], [1.612, 4.659, 1.261], [1.58, 4.64, 3.219], [3.225, 3.727, 3.812], [3.225, 3.729, 0.646], [1.609, 4.658, 6.317], [1.608, 4.659, 8.22], [3.221, 3.726, 8.851], [3.193, 3.706, 5.775]]}}, "second_layer": {"material": "In0.1875Al0.8125N", "cell": "one special quasirandom structure of 32 atoms, and 6 random cells of 256 for its edges", "unstrained_a_by_Vegards_law_A": 3.184, "mean_strain_in_plane_percent": 1.38, "strain_along_growth_axis_percent": -0.49, "mean_tensile_stress_in_plane_GPa": 6.1, "mean_bond_lengths_A": {"Al–N": 1.921, "In–N": 2.114}, "band_gap_eV": {"HSE06": 3.762, "HSE06 with spin–orbit coupling": 3.766}, "standard_errors_of_the_random_cells_mean_eV": {"valence_edge": 0.016, "conduction_edge": 0.004, "gap": 0.017}, "small_cells_HSE06_valleys_above_its_own_conduction_edge_eV": {"Γ": [0.0], "U": [1.77, 1.82, 1.77], "K": [2.34], "M": [2.49, 2.54, 2.49]}, "small_cells_r2SCAN_splitting_of_top_two_valence_bands_by_strain_and_its_low_symmetry_eV": 0.206, "small_cells_own_highest_level_above_the_valence_edge_eV": 0.129, "structure_before_relaxing": {"cell_A": [[6.456, 0.0, 0.0], [-3.228, 5.591, 0.0], [0.0, 0.0, 10.136]], "symbols": ["In", "N", "Al", "N", "Al", "N", "Al", "N", "Al", "N", "Al", "N", "Al", "N", "Al", "N", "In", "N", "Al", "N", "Al", "N", "Al", "N", "Al", "N", "In", "N", "Al", "N", "Al", "N"], "positions_A": [[0.0, 1.864, 1.267], [0.0, 1.864, 3.168], [1.614, 0.932, 3.801], [1.614, 0.932, 0.634], [0.0, 1.864, 6.335], [0.0, 1.864, 8.236], [1.614, 0.932, 8.869], [1.614, 0.932, 5.702], [-1.614, 4.659, 1.267], [-1.614, 4.659, 3.168], [0.0, 3.727, 3.801], [0.0, 3.727, 0.634], [-1.614, 4.659, 6.335], [-1.614, 4.659, 8.236], [0.0, 3.727, 8.869], [0.0, 3.727, 5.702], [3.228, 1.864, 1.267], [3.228, 1.864, 3.168], [4.842, 0.932, 3.801], [4.842, 0.932, 0.634], [3.228, 1.864, 6.335], [3.228, 1.864, 8.236], [4.842, 0.932, 8.869], [4.842, 0.932, 5.702], [1.614, 4.659, 1.267], [1.614, 4.659, 3.168], [3.228, 3.727, 3.801], [3.228, 3.727, 0.634], [1.614, 4.659, 6.335], [1.614, 4.659, 8.236], [3.228, 3.727, 8.869], [3.228, 3.727, 5.702]]}, "structure_after_relaxing": {"cell_A": [[6.456, 0.0, 0.0], [-3.228, 5.591, 0.0], [0.0, 0.0, 10.17]], "symbols": ["In", "N", "Al", "N", "Al", "N", "Al", "N", "Al", "N", "Al", "N", "Al", "N", "Al", "N", "In", "N", "Al", "N", "Al", "N", "Al", "N", "Al", "N", "In", "N", "Al", "N", "Al", "N"], "positions_A": [[-0.0, 1.863, 1.269], [-0.0, 1.862, 3.434], [1.628, 0.906, 3.894], [1.597, 0.786, 0.475], [-0.0, 1.869, 6.324], [-0.0, 1.878, 8.243], [1.606, 0.914, 8.788], [1.616, 0.909, 5.807], [-1.593, 4.68, 1.185], [-1.481, 4.748, 3.12], [0.0, 3.769, 3.828], [0.0, 3.86, 0.563], [-1.601, 4.652, 6.39], [-1.603, 4.647, 8.266], [0.0, 3.741, 8.834], [-0.0, 3.747, 5.752], [3.228, 1.843, 1.214], [3.228, 1.714, 3.359], [4.828, 0.906, 3.894], [4.859, 0.786, 0.475], [3.228, 1.849, 6.386], [3.228, 1.864, 8.291], [4.85, 0.914, 8.788], [4.84, 0.909, 5.807], [1.593, 4.68, 1.185], [1.481, 4.748, 3.12], [3.228, 3.767, 3.817], [3.228, 3.876, 0.599], [1.601, 4.652, 6.39], [1.603, 4.647, 8.266], [3.228, 3.75, 8.828], [3.228, 3.728, 5.954]]}}, "superlattice_before_relaxing": {"cell_A": [[6.456, 0.0, 0.0], [-3.228, 5.591, 0.0], [0.0, 0.0, 30.498]], "symbols": ["Al", "N", "Ga", "N", "Ga", "N", "Ga", "N", "Ga", "N", "Al", "N", "Ga", "N", "Ga", "N", "Ga", "N", "Ga", "N", "Al", "N", "Ga", "N", "Ga", "N", "Ga", "N", "Al", "N", "Ga", "N", "Al", "N", "Ga", "N", "Ga", "N", "Al", "N", "Ga", "N", "Ga", "N", "Ga", "N", "Ga", "N", "In", "N", "Al", "N", "Al", "N", "Al", "N", "Al", "N", "Al", "N", "Al", "N", "Al", "N", "In", "N", "Al", "N", "Al", "N", "Al", "N", "Al", "N", "In", "N", "Al", "N", "Al", "N", "In", "N", "Al", "N", "Al", "N", "Al", "N", "In", "N", "Al", "N", "Al", "N", "In", "N"], "positions_A": [[-0.002, 1.865, 1.261], [-0.004, 1.905, 3.17], [1.61, 0.936, 3.792], [1.577, 0.952, 0.677], [0.0, 1.87, 6.322], [-0.0, 1.866, 8.27], [1.616, 0.936, 8.874], [1.649, 0.954, 5.747], [-1.613, 4.657, 1.259], [-1.582, 4.637, 3.223], [0.002, 3.723, 3.793], [0.002, 3.686, 0.672], [-1.606, 4.658, 6.321], [-1.609, 4.66, 8.276], [0.006, 3.727, 8.876], [0.037, 3.746, 5.693], [3.23, 1.864, 1.25], [3.23, 1.866, 3.198], [4.845, 0.933, 3.802], [4.879, 0.949, 0.668], [3.23, 1.863, 6.33], [3.228, 1.86, 8.23], [4.84, 0.928, 8.864], [4.808, 0.913, 5.766], [1.612, 4.659, 1.261], [1.58, 4.64, 3.219], [3.225, 3.727, 3.812], [3.225, 3.729, 0.646], [1.609, 4.658, 6.317], [1.608, 4.659, 8.22], [3.221, 3.726, 8.851], [3.193, 3.706, 5.775], [-0.002, 1.865, 11.424], [-0.004, 1.905, 13.332], [1.61, 0.936, 13.954], [1.577, 0.952, 10.839], [-1.613, 4.657, 11.422], [-1.582, 4.637, 13.386], [0.002, 3.723, 13.955], [0.002, 3.686, 10.834], [3.23, 1.864, 11.412], [3.23, 1.866, 13.36], [4.845, 0.933, 13.964], [4.879, 0.949, 10.83], [1.612, 4.659, 11.424], [1.58, 4.64, 13.381], [3.225, 3.727, 13.974], [3.225, 3.729, 10.808], [-0.0, 1.863, 16.512], [-0.0, 1.862, 18.678], [1.628, 0.906, 19.138], [1.597, 0.786, 15.719], [-0.0, 1.869, 21.568], [-0.0, 1.878, 23.486], [1.606, 0.914, 24.032], [1.616, 0.909, 21.05], [-1.593, 4.68, 16.429], [-1.481, 4.748, 18.364], [-0.0, 3.769, 19.072], [0.0, 3.86, 15.807], [-1.601, 4.652, 21.634], [-1.603, 4.647, 23.509], [-0.0, 3.741, 24.077], [-0.0, 3.747, 20.996], [3.228, 1.843, 16.458], [3.228, 1.714, 18.602], [4.828, 0.906, 19.138], [4.859, 0.786, 15.719], [3.228, 1.849, 21.629], [3.228, 1.864, 23.535], [4.85, 0.914, 24.032], [4.84, 0.909, 21.05], [1.593, 4.68, 16.429], [1.481, 4.748, 18.364], [3.228, 3.767, 19.06], [3.228, 3.876, 15.842], [1.601, 4.652, 21.634], [1.603, 4.647, 23.509], [3.228, 3.75, 24.072], [3.228, 3.728, 21.198], [-0.0, 1.863, 26.682], [-0.0, 1.862, 28.848], [1.628, 0.906, 29.307], [1.597, 0.786, 25.889], [-1.593, 4.68, 26.599], [-1.481, 4.748, 28.534], [-0.0, 3.769, 29.242], [0.0, 3.86, 25.977], [3.228, 1.843, 26.627], [3.228, 1.714, 28.772], [4.828, 0.906, 29.307], [4.859, 0.786, 25.889], [1.593, 4.68, 26.599], [1.481, 4.748, 28.534], [3.228, 3.767, 29.23], [3.228, 3.876, 26.012]]}, "superlattice_after_relaxing": {"cell_A": [[6.456, 0.0, 0.0], [-3.228, 5.591, 0.0], [0.0, 0.0, 30.498]], "symbols": ["Al", "N", "Ga", "N", "Ga", "N", "Ga", "N", "Ga", "N", "Al", "N", "Ga", "N", "Ga", "N", "Ga", "N", "Ga", "N", "Al", "N", "Ga", "N", "Ga", "N", "Ga", "N", "Al", "N", "Ga", "N", "Al", "N", "Ga", "N", "Ga", "N", "Al", "N", "Ga", "N", "Ga", "N", "Ga", "N", "Ga", "N", "In", "N", "Al", "N", "Al", "N", "Al", "N", "Al", "N", "Al", "N", "Al", "N", "Al", "N", "In", "N", "Al", "N", "Al", "N", "Al", "N", "Al", "N", "In", "N", "Al", "N", "Al", "N", "In", "N", "Al", "N", "Al", "N", "Al", "N", "In", "N", "Al", "N", "Al", "N", "In", "N"], "positions_A": [[-0.002, 1.867, 1.235], [-0.004, 1.909, 3.157], [1.605, 0.939, 3.801], [1.575, 0.928, 0.67], [-0.001, 1.864, 6.322], [-0.001, 1.861, 8.263], [1.618, 0.935, 8.853], [1.645, 0.954, 5.749], [-1.593, 4.66, 1.317], [-1.57, 4.638, 3.264], [0.001, 3.715, 3.815], [-0.001, 3.703, 0.625], [-1.61, 4.655, 6.306], [-1.61, 4.66, 8.258], [0.006, 3.727, 8.841], [0.036, 3.737, 5.704], [3.229, 1.836, 1.272], [3.229, 1.85, 3.217], [4.849, 0.935, 3.809], [4.88, 0.928, 0.666], [3.23, 1.861, 6.317], [3.228, 1.857, 8.213], [4.838, 0.927, 8.844], [4.81, 0.912, 5.767], [1.591, 4.661, 1.313], [1.567, 4.64, 3.255], [3.223, 3.72, 3.805], [3.228, 3.733, 0.825], [1.61, 4.655, 6.305], [1.61, 4.66, 8.202], [3.221, 3.723, 8.821], [3.192, 3.702, 5.769], [-0.0, 1.875, 11.383], [-0.0, 1.924, 13.29], [1.601, 0.92, 13.872], [1.58, 0.954, 10.817], [-1.612, 4.65, 11.369], [-1.582, 4.629, 13.318], [-0.0, 3.745, 13.912], [0.003, 3.687, 10.791], [3.229, 1.873, 11.389], [3.229, 1.885, 13.348], [4.856, 0.92, 13.875], [4.877, 0.952, 10.811], [1.613, 4.651, 11.375], [1.582, 4.629, 13.322], [3.229, 3.761, 13.951], [3.226, 3.727, 10.77], [0.001, 1.875, 16.552], [0.0, 1.863, 18.712], [1.628, 0.907, 19.171], [1.596, 0.784, 15.787], [0.0, 1.869, 21.589], [0.0, 1.879, 23.495], [1.608, 0.914, 24.032], [1.615, 0.909, 21.072], [-1.583, 4.677, 16.481], [-1.473, 4.747, 18.402], [0.0, 3.767, 19.114], [0.0, 3.865, 15.818], [-1.603, 4.652, 21.651], [-1.603, 4.647, 23.516], [0.0, 3.743, 24.079], [0.0, 3.747, 21.022], [3.228, 1.841, 16.508], [3.228, 1.715, 18.644], [4.828, 0.907, 19.17], [4.861, 0.784, 15.789], [3.228, 1.85, 21.644], [3.228, 1.866, 23.538], [4.849, 0.914, 24.033], [4.841, 0.909, 21.072], [1.584, 4.677, 16.481], [1.474, 4.747, 18.402], [3.228, 3.771, 19.084], [3.228, 3.882, 15.94], [1.603, 4.652, 21.651], [1.603, 4.647, 23.516], [3.228, 3.751, 24.075], [3.228, 3.729, 21.214], [0.0, 1.865, 26.657], [0.0, 1.865, 28.805], [1.621, 0.908, 29.269], [1.599, 0.786, 25.879], [-1.593, 4.681, 26.586], [-1.48, 4.748, 28.509], [-0.001, 3.766, 29.208], [-0.0, 3.863, 25.966], [3.228, 1.845, 26.614], [3.227, 1.715, 28.749], [4.834, 0.908, 29.267], [4.857, 0.786, 25.88], [1.592, 4.68, 26.586], [1.479, 4.748, 28.509], [3.228, 3.771, 29.202], [3.228, 3.878, 26.002]]}, "run_times": ["r²SCAN+rVV10 relaxation of the 32-atom cell in our DFT code (32 atoms): 16 s on 16 vCPUs (Intel Xeon).", "HSE06 levels of the 32-atom cell in our DFT code (32 atoms): 43 s on 16 vCPUs (Intel Xeon).", "r²SCAN+rVV10 relaxation of a random cell of 256 atoms in our DFT code, 6 runs (256 atoms): 147 to 444 s each on 32 vCPUs (AMD EPYC, Intel Xeon).", "HSE06 levels of a random cell of 256 atoms in our DFT code, 6 runs (256 atoms): 80 to 287 s each on 32 vCPUs (AMD EPYC, Intel Xeon)."]}